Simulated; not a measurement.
{"formula": "C4H5CuN2S3", "space_group": "P2_1/c", "property": "relaxed structure and formation energy", "method": {"name": "r²SCAN+rVV10", "program": "dft", "known_error": "On molecular and organic crystals with hydrogen in our tests, none with a Hubbard U, it put 14 formation energies 0.1 eV per atom below their measured enthalpies, and made volumes 5% too small, on average. Its competing phases and elements may have used any of our builds. Put on one zero, their energies agreed within 0.13 meV per atom in nine of ten, but about one magnetic run in fifty ended in another state."}, "notes": ["The hull is built from a list of measured and predicted phases of these elements, in the same method. Most of those were relaxed by a learned potential and then loosely by DFT, which in a few left the potential's cell as it was.", "In our tests the cohesive energies of 22 transition metals missed by 0.4 eV per atom on average, and a compound carries its elements' errors in proportion.", "The formation energy leaves out zero-point energy, which matters with so much hydrogen, and in our tests those of compounds rich in N–H bonds lay 0.06 to 0.19 eV per atom below their measured enthalpies.", "An organic compound can lie far above the hull and still keep, since its bonds change only over high barriers.", "The groups are judged by their atoms' distances, and leave out bonds to metals.", "A label such as C1 counts that element's sites, in the structure's order.", "The formation energy is relative to fcc Cu, graphite, N₂ molecules, H₂ molecules and orthorhombic S₈.", "Our list of phases has no other structure of this formula, so none was compared.", "r²SCAN+rVV10 puts Cu's and Ag's filled d levels too high, so such a compound's gap is typically 0.6 to 1.1 eV too narrow, and can close."], "structure": {"cell": {"a": 5.797, "b": 19.68, "c": 6.655, "beta": 105.34}, "sites": [["Cu", "4e", 0.1744, 0.2007, 0.2008], ["C", "4e", 0.2256, 0.142, 0.7883], ["C", "4e", 0.31, 0.6519, 0.2388], ["C", "4e", 0.3947, 0.0302, 0.6979], ["C", "4e", 0.4345, 0.59, 0.779], ["N", "4e", 0.4193, 0.1501, 0.722], ["N", "4e", 0.4948, 0.6776, 0.2449], ["H", "4e", 0.2952, 0.5874, 0.6314], ["H", "4e", 0.2964, 0.0208, 0.5363], ["H", "4e", 0.3493, 0.5933, 0.9062], ["H", "4e", 0.4761, 0.1975, 0.6975], ["H", "4e", 0.4837, 0.516, 0.2685], ["S", "4e", 0.0436, 0.2054, 0.8253], ["S", "4e", 0.0569, 0.8867, 0.7271], ["S", "4e", 0.1761, 0.0566, 0.8359]], "relaxed_in": "r²SCAN+rVV10", "before_relaxation": {"source": "a measured one from the Crystallography Open Database", "space_group": "P2_1/c", "cell": {"a": 5.837, "b": 19.992, "c": 6.978, "beta": 106.39}, "sites": [["Cu", "4e", 0.174, 0.1982, 0.1992], ["C", "4e", 0.2285, 0.1451, 0.7778], ["C", "4e", 0.311, 0.6501, 0.2514], ["C", "4e", 0.3971, 0.034, 0.7007], ["C", "4e", 0.4438, 0.5929, 0.7958], ["N", "4e", 0.4138, 0.1524, 0.7097], ["N", "4e", 0.4888, 0.6754, 0.2557], ["H", "4e", 0.3065, 0.5912, 0.6787], ["H", "4e", 0.3177, 0.0208, 0.5643], ["H", "4e", 0.3877, 0.5932, 0.914], ["H", "4e", 0.453, 0.1922, 0.676], ["H", "4e", 0.4883, 0.5037, 0.2701], ["S", "4e", 0.0478, 0.2071, 0.8154], ["S", "4e", 0.0617, 0.8893, 0.7467], ["S", "4e", 0.1806, 0.0616, 0.8267]]}}, "values": {"formation_energy_eV_per_atom": -0.036, "energy_above_hull_meV_per_atom": 188, "cohesive_energy_eV_per_atom": 4.4, "band_gap_eV": 1.92, "gap_is_direct": true, "least_direct_gap_eV": 1.92, "density_g_per_cm3": 2.18, "volume_Å3_per_atom": 12.2, "magnetic_order": "none", "covalent_groups_of_non_metals_per_formula_unit": {"C3H5NS2": 1, "CNS": 1}, "dimensions_of_bonding": 2, "is_polar": false, "nearest_neighbours_Å": {"N–H": 1.02, "C–H": 1.09, "C–N": 1.18, "C–S": 1.64, "Cu–N": 1.91}, "neighbours": {"Cu": "1 N at 1.91 Å and 3 S (1 at 2.24, 1 at 2.31 and 1 at 2.41 Å) [CuNS₃ tetrahedron, angles 102 to 123°]", "C1": "1 N at 1.32 Å and 2 S at 1.69 and 1.75 Å", "C2": "1 N at 1.18 Å and 1 S at 1.64 Å (N–C–S 178°)", "C3": "2 H at 1.09 Å (110° apart), 1 C at 1.52 Å and 1 S at 1.83 Å (C–C–S 104°)", "C4": "2 H at 1.09 and 1.10 Å (109° apart), 1 N at 1.46 Å and 1 C at 1.52 Å (N–C–C 105°)", "N1": "1 H at 1.02 Å and 2 C at 1.32 and 1.46 Å (C–N–C 117°)", "N2": "1 C at 1.18 Å and 1 Cu at 1.91 Å (C–N–Cu 166°)", "H1, H2, H3 and H5": "1 C at 1.09 to 1.10 Å", "H4": "1 N at 1.02 Å, facing 1 N at 2.49 Å (N–H···N 153°)", "S1": "1 C at 1.69 Å and 2 Cu at 2.24 and 2.41 Å", "S2": "1 C at 1.64 Å and 1 Cu at 2.31 Å (C–S–Cu 102°)", "S3": "2 C at 1.75 and 1.83 Å (91° apart)"}, "shortest_distances_of_other_pairs_Å": {"Cu–Cu": 3.85}, "lowest_mixture_of_other_formulas": [{"formula": "(NH4)2S5", "space_group": "P2_1/c", "share_of_atoms": 0.375, "formation_energy_eV_per_atom": -0.3, "structure_is_from": "the Materials Project"}, {"formula": "C", "share_of_atoms": 0.233}, {"formula": "C3H6N6", "space_group": "P2_1/c", "share_of_atoms": 0.167, "formation_energy_eV_per_atom": -0.23}, {"formula": "CuS", "space_group": "R-3m", "share_of_atoms": 0.133, "formation_energy_eV_per_atom": -0.291, "structure_is_from": "our own calculations"}, {"formula": "(NH4)2S", "space_group": "Fm-3m", "share_of_atoms": 0.092, "formation_energy_eV_per_atom": -0.377, "structure_is_from": "OQMD"}], "energy_above_that_mixture_meV_per_atom": 188}, "measured": ["Measured at 293 K: a = 5.837 Å, b = 19.992 Å, c = 6.978 Å and β = 106.39° (Saithong et al., Acta Crystallographica E, 2007; COD 2212484). The relaxed volume is 6.3% smaller. In the measured cell, the relaxed fractional coordinates put every atom but H within 0.15 Å of its measured place, and every H within 0.33 Å. A measured place of H is often rough, above all where it was found with X-rays, which hardly see H and put it too near the atom that it is bonded to. One C atom's nearest N in the measured crystal lies at 1.15 Å, and in the relaxed one those two lie 1.18 Å apart. Either the calculation or the measurement may be at fault, since published coordinates are often much less sure than the cell.", "Measured: volume 13.02 Å³/atom (293 K, diffraction)."], "notes_on_the_results": {"notes": ["DFT reaches this structure both by itself and after a learned potential has taken the relaxation's first steps. No distortion of lower symmetry was looked for, except any that an order of spins or orbitals brings, so the crystal may be unstable against one.", "Its volume ends 6% smaller than in the measured structure from which it began. The calculation leaves out thermal and zero-point expansion.", "Through its 1 N and 3 S, Cu shares corners with 2 Cu (Cu–S–Cu 112°). That count leaves out C.", "The strongest bonds, judged by their lengths, form layers, and the shortest contact between those is H–H at 2.45 Å. Between atoms other than H it is C–C at 3.40 Å.", "The CuS in the mixture lies 8 meV per atom below a measured form, which is in space group P6_3/mmc (COD 9009723).", "The relaxed crystal is itself among the listed phases, and the Materials Project or the COD lists a sample in its space group.", "No moments survive from a start with parallel spins.", "The band gap is direct, at the zone-boundary point k = (0.5, 0, 0). Here k is in the reciprocal axes of the conventional cell."]}, "run_times": {"relaxation_and_ground_state": ["The learned potential PET-MAD, first guess at the structure, which DFT may not use (60 atoms): 70 s on 4 vCPUs (AMD EPYC).", "r²SCAN+rVV10 single point, 2 runs (60 atoms, 12 k-points, spin-polarised): 11 to 17 s each on 16 vCPUs (AMD EPYC).", "r²SCAN+rVV10 relaxation, 4 runs (60 atoms): from 18 s (10 k-points, 7 steps) to 35 s (12 k-points, 13 steps) on 16 vCPUs (AMD EPYC), summing to 97 s.", "r²SCAN+rVV10 single point with band energies, 3 runs (60 atoms, 12 k-points): from 13 s (bands at 17 k-points) to 18 s (bands at 53 k-points) on 16 vCPUs (AMD EPYC), summing to 44 s.", "Together these used 50 vCPU-minutes."]}}